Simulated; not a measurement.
{"formula": "Fr2YCuCl6", "space_group": "Fm-3m", "property": "refractive index and optical absorption", "method": {"name": "r²SCAN+rVV10 by independent particles, moved to HSE06's gap, without excitons, local fields, phonons or spin–orbit coupling", "program": "dft", "known_error": "In our tests on 54 crystals with direct gaps over 1.2 eV, it missed the refractive index measured below the gap by 3% on average, while Abbe numbers were about a quarter too high, and absorption near the edge was often only half the measured."}, "notes": ["The onsets rest on HSE06's gap, which is too narrow in such halides, and leave out excitons, which lower a real edge and so take back part of that error. In our tests on five, that gap lay from 1.5 eV under the measured edge of absorption to 0.3 above it.", "The remaining notes are on the crystal's structure and ground state.", "Nearly all the compounds of Fr from which the hull is built are copies of like elements' compounds, so a missing competing phase is likelier than usual.", "r²SCAN binds monovalent Cu in halides too weakly against divalent Cu and the metal, by 0.3 to 0.5 eV for each Cu atom in our tests against measurement. So it makes the real CuCl, CuBr and CuI unstable, and halides with less Cu too stable.", "r²SCAN+rVV10 puts Cu's and Ag's filled d levels too high, so such a compound's gap is typically 1 to 2 eV too narrow, and can close."], "structure": {"cell": {"a": 10.385}, "sites": [["Fr", "8c", 0.25, 0.25, 0.25], ["Y", "4a", 0, 0, 0], ["Cu", "4b", 0.5, 0.5, 0.5], ["Cl", "24e", 0.254, 0, 0]], "relaxed_in": "r²SCAN+rVV10", "starting_structure": "a guess, made by putting other elements into another crystal's structure, with its cell estimated from like compounds, by learned potentials and a fit to DFT's volumes"}, "values": {"refractive_index_at_long_wavelengths": 1.8, "electronic_permittivity": 3.24, "refractive_index_at_589_nm": 1.83, "abbe_number": 38, "onset_of_direct_absorption_at_1_per_μm_eV": 4.6, "onset_above_band_gap_eV": 0.15, "onset_of_direct_absorption_at_10_per_μm_eV": 5.13, "direct_absorption_at_589_nm_per_μm": 0, "efficiency_of_an_ideal_solar_cell_0.5_μm_thick_by_direct_absorption_percent": 0.0}, "ground_state": {"method": "r²SCAN+rVV10", "program": "dft", "energy_above_hull_meV_per_atom": 19, "magnetic_order": "none"}, "notes_on_the_results": {"notes": ["Every transition is moved up by 1.62 eV, which makes the least direct gap 4.60 eV, as in HSE06. The band gap in HSE06 is 4.45 eV, and without phonons nothing is absorbed between the two.", "The transition across r²SCAN+rVV10's least direct gap, at L, is weak: its Kane energy 2|p|²/m is 0.13 eV, as a mean over polarisations. That is summed over the 2 transitions within about 0.03 eV of the lowest. The first transition at that point whose mean Kane energy is 1 eV or more lies 1.95 eV higher.", "Up to 12 eV, the mean ε₂, smoothed by 0.1 eV, has peaks of 2.2 at 5.2 eV, 2.0 at 6.7 eV, 4.8 at 7.9 eV and 4.6 at 10.8 eV."]}, "run_times": {"this_property": ["HSE06 single point with band energies (10 atoms, 3×3×3 k-mesh, bands at 4 k-points): 11 s on 16 vCPUs (Intel Xeon).", "r²SCAN+rVV10 single point with independent-particle optics, 2 runs (10 atoms, 4×4×4 k-mesh): 28 s (1 k-point for the optics, 27 empty bands) and 3.0 min (56 empty bands, k·p interpolation between the k-points) on 4 vCPUs (Intel Xeon).", "Together these used 17 vCPU-minutes."]}}